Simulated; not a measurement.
{"formula": "Ti5Co4Ir", "space_group": "P4/mmm", "property": "Bader charges", "method": {"name": "r²SCAN, with Bader's analysis of the density", "program": "our DFT code", "known_error": "In our tests on over 100 crystals, our DFT code's and VASP's mean charges of an element differed by 0.01 e in the median, and by about 0.3 e at most, in perchlorates, where our DFT code's match a calculation with all the electrons."}, "notes": ["Sites are numbered by element in the order of the structure's list, and are given only where an element's atoms differ by 0.05 e or more.", "A Bader charge is not an oxidation state: in a salt it's usually smaller, and in an alloy it also counts how the atoms share the space.", "Our own script averages the atoms' charges, and gives any maximum of the density on a bond between two like atoms of a non-metal or metalloid to those atoms.", "Electrons between the atoms, as in an electride, count as an atom's unless the density has a maximum there.", "The values leave out spin–orbit coupling.", "The remaining notes are on the crystal's structure and ground state.", "r²SCAN puts the magnetic metals Cr, Fe and Co too low in energy beside many of their compounds, so one that has been made can seem unstable, most of all where that element is among its competing phases.", "r²SCAN can give a metal moments that are too large, or that the real one lacks, and can choose the wrong order."], "caution": "The crystal's structure or ground state is in some doubt; see the notes after the results.", "values": {"mean_charges_e": {"Ti": 1.36, "Co": -1.28, "Ir": -1.69}, "charges_of_unlike_sites_e": {"Ti1": 1.32, "Ti2": 1.32, "Ti3": 1.43, "Co1": -1.33, "Co2": -1.24}, "mean_basin_volumes_Å3": {"Ti": 9.7, "Co": 16.7, "Ir": 21.3}}, "structure": {"cell": {"a": 2.997, "c": 15.217}, "sites": [["Ti", "1a", 0, 0, 0], ["Ti", "2g", 0, 0, 0.196], ["Ti", "2g", 0, 0, 0.3916], ["Co", "2h", 0.5, 0.5, 0.0973], ["Co", "2h", 0.5, 0.5, 0.2954], ["Ir", "1d", 0.5, 0.5, 0.5]], "relaxed_in": "r²SCAN", "starting_structure": "a calculated one from the Alexandria database"}, "ground_state": {"method": "r²SCAN", "program": "our DFT code", "energy_above_hull_meV_per_atom": 14, "magnetic_order": "antiferromagnetic", "kind_of_order_is_decided_in_this_method": false}, "notes_on_the_results": {"notes": ["The remaining notes are on the crystal's structure and ground state.", "The magnetic order is undecided, since the lowest states are too close to rank with confidence."]}, "run_times": {"this_property": ["Our DFT code, r²SCAN single point with Bader charges (20 atoms, 338 k-points, spin-polarised): 92 s on 16 vCPUs (AMD EPYC)."]}}